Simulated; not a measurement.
{"formula": "NbSbO4", "space_group": "Pna2_1", "property": "point defect", "of": {"defect": "Nb on Sb's site"}, "method": {"name": "HSE06 supercell at one k-point, with the atoms held where r²SCAN left them after a search in PBEsol, and corrected for its size", "program": "VASP 6.6.1, with our DFT code for the band gap and the permittivities, and pydefect 0.10.1 for the correction"}, "notes": ["Charges from +2 to −2 were calculated, in a supercell of 96 atoms whose images lie 11.1 Å apart. There, at one mean-value k-point, away from Γ, VASP relaxed 23 defect structures with PBEsol, and then, with r²SCAN, the best at each charge that the defect held. A relaxation stops, often at its first step in the second functional, once it is predicted to gain under 4 meV more in the first or 8 meV in the second, and that gain is counted. One that runs out of steps may have up to 50 meV left. The size correction (after Kumagai and Oba) uses a static permittivity of 28 to 127 by axis.", "Where Nb has a partly filled d or f shell, its levels are less sure, since its structures and spins come from semilocal functionals, and a hybrid too can misplace such a shell.", "Each charge's spin was chosen at a k-point that splits degenerate levels, and in PBEsol unless another came close there, so a higher one may be the true one. Only the nearest neighbours are listed, so longer bonds may be left out.", "The remaining notes are on the crystal's structure and ground state.", "The gap in r²SCAN is typically 20 to 30% too narrow, by our tests."], "caution": "Some of these results are doubtful; see the notes after them.", "values": {"host_band_gap_eV": 3.73, "stable_charges": null, "transition_levels": [{"charges": "+2/+1", "above_valence_band_eV": 2.54, "below_conduction_band_eV": 1.19}, {"charges": "+1/0", "above_valence_band_eV": 2.69, "below_conduction_band_eV": 1.04}, {"charges": "0/-1", "above_valence_band_eV": null, "below_conduction_band_eV": null}]}, "structure": {"cell": {"a": 5.567, "b": 4.93, "c": 11.915}, "sites": [["Nb", "4a", 0.1066, 0.014, 0], ["Sb", "4a", 0.0405, 0.4521, 0.253], ["O", "4a", 0.0768, 0.7025, 0.4361], ["O", "4a", 0.138, 0.2188, 0.5373], ["O", "4a", 0.1474, 0.8343, 0.8359], ["O", "4a", 0.1729, 0.1667, 0.1462]], "relaxed_in": "r²SCAN", "starting_structure": "a measured one from the Crystallography Open Database"}, "ground_state": {"method": "r²SCAN", "program": "our DFT code", "energy_above_hull_meV_per_atom": 0, "magnetic_order": "none"}, "notes_on_the_results": {"notes": ["VASP then ran HSE06 on five of the defect's structures and on the perfect cell, with the atoms held. Those are the states that were stable in r²SCAN or might become so, with any other spin that lay lowest in PBEsol but that neither of the two could hold, and the hybrid hasn't tested any other charge. The valence-band top is the perfect cell's highest level, moved by r²SCAN's step from its k-point to the true top, and the gap of 3.7 eV is HSE06's by our DFT code. These values leave out spin–orbit coupling, which narrows the ground state's gap by 0.02 eV.", "The study in r²SCAN has these doubts. At a charge of −1, but for the move of the conduction-band bottom to HSE06's, electrons are bound hardly more deeply than in the perfect crystal, if at all, and may lie on the host. So that charge isn't counted. Whether a charge more negative than 0 is stable isn't known, since that turns on an energy that this method can't give. The hybrid ran only on its structures, so a level beside a charge of −1 isn't settled here either.", "As the Fermi level rises through the gap, the defect's charge seems to go from +2 to +1, then 0, then −1. (+2/+1) lies 2.54 eV above the valence-band top and 1.19 eV below the conduction-band bottom. (+1/0) lies 2.69 eV above the valence-band top and 1.04 eV below the conduction-band bottom. (0/−1) isn't settled, and came out 3.24 eV above the valence-band top and 0.48 eV below the conduction-band bottom.", "Counting from the valence-band top, the study from r²SCAN's energies, in the same gap, has (+2/+1) at 2.62 eV; (+1/0) at 2.63 eV; (0/−1) at 3.53 eV. Not all of that study's levels are settled.", "At a charge of +2, it has 6 O at 1.97 to 2.17 Å, where Sb had 3 O at 2.02 to 2.08 Å, and one O atom has moved 1.1 Å towards the defect's site. At a charge of +1, with one unpaired electron and 75% of the atoms' spin on one Nb, it has 6 O at 2.02 to 2.18 Å, where Sb had 3 O at 2.02 to 2.08 Å, and one O atom has moved 1.0 Å towards the defect's site. At a charge of 0, with two unpaired electrons and 72% of the atoms' spin on one Nb, it has 5 O at 1.96 to 2.26 Å, where Sb had 3 O at 2.02 to 2.08 Å. At a charge of −1, with one unpaired electron and 56% of the atoms' spin on one Nb, it has 5 O at 1.98 to 2.27 Å, where Sb had 3 O at 2.02 to 2.08 Å.", "At a charge of −2, HSE06 leaves a force of 0.8 eV/Å, net of any in the perfect cell, on an atom of a localised state that misses being stable by 0.22 eV, so that state might gain up to some tenths of an eV by relaxing. At a charge of −1 a carrier has a wide orbital, which in so small a cell gains up to 0.10 eV too much by exchange with itself, so it may be bound that much less.", "In r²SCAN another spin lay about as low at a charge of −1. The hybrid may not have been run with that spin, so such a charge may be more stable than it seems here.", "The charge +1 is stable by only 0.07 eV, which is within this method's error, so it may not be stable at all. In such a compound of Nb, HSE06's gap may be too wide as well as too narrow, and the levels' depths err with it."], "on_the_method": {"known_error": "This sort of defect wasn't checked systematically, but donors' levels deeper than 0.1 eV were 0.3 eV from measured ones on average, and anion vacancies' 0.5 eV."}}, "run_times": {"this_property": ["Our DFT code, r²SCAN single point (24 atoms, 24 k-points): 15 s on 4 vCPUs (AMD EPYC).", "Our DFT code, HSE06 single point (24 atoms, 24 k-points): 84 s on 16 vCPUs (AMD EPYC).", "Our DFT code, HSE06 single point with band energies (24 atoms, 24 k-points, bands at 1 k-point): 95 s on 16 vCPUs (AMD EPYC).", "Our DFT code, r²SCAN single point with band energies (24 atoms, 64 k-points, bands at 4 k-points): 27 s on 4 vCPUs (AMD EPYC).", "Our DFT code, r²SCAN DFPT Γ-point phonons, permittivity and Born charges with their ground state (24 atoms, 24 k-points, further k-points of its own for the field's response): 3.2 min on 16 vCPUs (Intel Xeon).", "Our DFT code, r²SCAN DFPT Γ-point phonons with their ground state (24 atoms, 120 k-points): 7.3 min on 16 vCPUs (Intel Xeon).", "pydefect, finite-size charge corrections, 25 runs: 2 to 3 s each on 4 vCPUs (AMD EPYC), summing to 67 s.", "Its runs, timed or not, include those on the perfect crystal, and the semilocal search for the defect's structures."]}}